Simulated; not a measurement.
{"fragment": "cyclo[CH2CH2CH2CH2CH]", "formula": "C5H9", "face": "D0₂₃-ZrAl₃(110)", "about": "Part of a network of reactions for the thermal atomic layer deposition of ZrAl3 on itself. The slab was cut from the crystal at rev-vdW-DF2's lattice (a = 4.007, c = 17.296 Å), and is 8.6 Å thick, with its lowest 57% of atoms held and Al outermost. In rev-vdW-DF2 it had the lowest surface energy of 26 endings of 5 low-index faces that aren't polar, each in its smallest cell, at chemical potentials midway between those of the film's equilibria with its two neighbouring solids. In rev-vdW-DF2's tests of this slab with Cl, CO and an adatom, a finer k-mesh than the energies' moved an energy of adsorption by up to 0.03 eV (1.9%), a wider cell (where the site was the same) by 0.01 eV (0.7%), and more held layers by 0.05 eV (3.6%), where the percentages are of those energies' mean size. The film is taken to be this form of the crystal, though it may grow in another, or be amorphous.", "method": "Plane-wave PAW DFT. rev-vdW-DF2 made the structures and vibrations, from starts that learned potentials proposed, and r²SCAN+rVV10, optB88-vdW and RPBE are single points on those structures. optB88-vdW is close kin to rev-vdW-DF2, so their agreement shows little, and RPBE has no dispersion, so it binds large fragments too weakly. A star marks what is adsorbed. Each fragment is alone in its cell on a clean face, where a film that grows is crowded and rough. Energies are electronic, with no zero-point energy unless they say so. The slab is Al66Zr18, with its lowest 48 atoms held, in a cell of 1.47 nm² by 27.5 Å, with a dipole correction. Its k-mesh is 2×2 shifted for structures and 3×3 shifted for energies, which are extrapolated from a Gaussian smearing of 0.2 eV. Each energy had a search for lower electronic states. rev-vdW-DF2's also tested for a magnet, and the other methods have spin only where it found one. Free molecules and solids were relaxed in rev-vdW-DF2 too, in cells and meshes of their own, and each method has one cutoff for them and the slab. Atoms count as bonded within 1.22 times the sum of their covalent radii plus 0.1 Å, and hollows of different stacking aren't told apart. Wavenumbers are with the slab held still, so by the reduced mass the stretch of a bond to one of its atoms is too low, by up to about half where that atom is much the lighter.", "search": "The learned potential PET-MAD relaxed 112 starts, which were made by docking it at random sites. It then tried 96 changes to the lowest. Another learned potential relaxed 144 more starts. DFT relaxed 5 of the proposed structures.", "known_errors": ["Against 9 binding energies of H, O and small molecules on Ru, Rh and Ir, derived from measurements, the mean absolute error was 0.33 eV (29% of the mean size) in rev-vdW-DF2, 0.49 (43%) in r²SCAN+rVV10, 0.33 (29%) in optB88-vdW and 0.29 (25%) in RPBE. In rev-vdW-DF2, all of them were too strong. RPBE's error is mostly that of NH₃ and two alkanes, which it binds too weakly or not at all. In rev-vdW-DF2, 7 differences between them of over 0.2 eV (0.61 on average) were 25% off, and 100% had the right sign. So rev-vdW-DF2 missed our pass mark (0.2 eV and 25%, with differences under 50% off and 85% right in sign). Trends between faces are barely tested. No measured case had a halogen, a precursor or a large ligand, or was on Mo or a compound.", "A random 75 early fragments were searched again, about three times as hard and from another seed. In rev-vdW-DF2 that found a state over 0.1 eV lower (3% of a mean formation energy) in 6 of them, by at most 0.8 eV. The larger ones among them had had about 50 to 65 starts on PET-MAD, where later ones have 112."], "formation_energy_eV": {"reaction": "5 CH4(g) → cyclo[CH2CH2CH2CH2CH]* + 5.5 H2(g)", "rev-vdW-DF2": 3.52, "r²SCAN+rVV10": 4.07, "optB88-vdW": 3.46, "RPBE": 4.89, "range": "1.43 eV, 36% of their mean size (0.61 eV without RPBE)", "signs": "agree"}, "in_rev-vdW-DF2": {"bonded": "C to 1 Al", "bonds_to_the_slab_Å": {"C1–Al(s)": [2.04]}, "own_bonds_Å": {"C1–C3": 1.54, "C3–C6": 1.54, "C6–C9": 1.55, "C1–C12": 1.53, "C9–C12": 1.54}, "bader_charge_e": -0.75, "bader_charges_e": {"C1": -0.59, "C3": 0.03, "C6": 0.03, "C9": 0.03, "C12": 0.04}, "work_function_eV": {"clean": 4.21, "with_it": 4.16}, "largest_move_of_a_slab_atom_Å": 0.25, "structure_Å": "C1 0.00 0.00 2.26; H2 -0.86 0.67 2.44; C3 -0.13 -1.31 3.05; H4 -0.83 -2.04 2.61; H5 -0.51 -1.10 4.07; C6 1.31 -1.86 3.12; H7 1.49 -2.42 4.06; H8 1.48 -2.57 2.29; C9 2.24 -0.63 2.97; H10 2.86 -0.72 2.06; H11 2.94 -0.52 3.82; C12 1.30 0.58 2.84; H13 1.10 1.02 3.84; H14 1.75 1.40 2.25; Al(s) -0.06 -0.32 0.25"}, "run_times": ["a search for a fragment's poses with the learned potential PET-MAD (98 atoms): 552 s on 16 vCPUs (Intel Xeon).", "relaxations with a learned potential, and not DFT (98 atoms): 24 s on one shared H100.", "rev-vdW-DF2 relaxation of a slab, 6 runs (84 to 98 atoms): 34 to 733 s each on 16 vCPUs (AMD EPYC, Intel Xeon).", "rev-vdW-DF2 single point on a slab, with a search for lower electronic states, 3 runs (84 to 98 atoms): 20 to 343 s each on 16 vCPUs (AMD EPYC, Intel Xeon).", "r²SCAN+rVV10 single point on a slab, with a search for lower electronic states, 2 runs (84 to 98 atoms): 112 to 138 s each on 16 vCPUs (AMD EPYC).", "optB88-vdW single point on a slab, with a search for lower electronic states, 2 runs (84 to 98 atoms): 71 to 104 s each on 16 vCPUs (AMD EPYC, Intel Xeon).", "RPBE single point on a slab, with a search for lower electronic states, 2 runs (84 to 98 atoms): 30 to 63 s each on 16 vCPUs (AMD EPYC, Intel Xeon).", "rev-vdW-DF2 force constants of an adsorbate by finite differences in the DFT code, 3 runs (98 atoms): 445 to 535 s each on 16 vCPUs (AMD EPYC, Intel Xeon)."]}